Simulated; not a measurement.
{"formula": "Nb3VMn2", "space_group": "P4/mmm", "property": "magnetic ground state among collinear orders", "method": {"name": "r²SCAN", "program": "dft", "known_error": "On metals of V to Ni other than oxides and halides in our tests, it told rightly whether a magnet has a net moment or is an antiferromagnet in 82 of 96, made strong magnets' net moments 14% too large on average, and gave moments to 13 of 22 that have no magnetic order. Its competing phases and elements may have used any of our builds. Put on one zero, their energies agreed within 0.13 meV per atom in nine of ten, but about one magnetic run in fifty ended in another state."}, "caution": "Some of these results are doubtful; see the notes after them.", "structure": {"cell": {"a": 3.072, "c": 9.34}, "sites": [["Nb", "1a", 0, 0, 0], ["Nb", "2g", 0, 0, 0.326], ["V", "1d", 0.5, 0.5, 0.5], ["Mn", "2h", 0.5, 0.5, 0.1619]], "relaxed_in": "r²SCAN", "starting_structure": "a calculated one from the Alexandria database"}, "values": {"magnetic_order": "none", "kind_of_order_is_decided_in_this_method": true, "net_moment_μB_per_formula_unit": 0.0, "list_of_orders": [{"order": "spins opposed in all of the V–V pairs at 3.07 Å and all at 9.34 Å (0.6 μB on V)", "energy_meV_per_magnetic_atom": -3.7}, {"order": "spins opposed in all of the V–V pairs at 3.07 Å and none at 9.34 Å (0.5 μB on V)", "energy_meV_per_magnetic_atom": -3.3}, {"order": "no moments", "energy_meV_per_magnetic_atom": 0}]}, "ground_state": {"method": "r²SCAN", "program": "dft", "energy_above_hull_meV_per_atom": 111}, "notes_on_the_results": {"notes": ["By their coarse meshes of k-points, the list's energies can be several meV off.", "This is the lowest state found from 15 collinear starts. The list's distances and energies, per V, are from rougher runs with fewer k-points, on the structure relaxed from parallel spins. With the two compared states relaxed and with the full k-points, the best magnetic state is antiferromagnetic, with moments of up to 0.7 μB, and lies 1.1 meV per V higher."]}}